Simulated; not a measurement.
{"formula": "Y2MgS4", "space_group": "Fd-3m", "property": "lattice thermal conductivity", "of": {"temperature_K": 600}, "method": {"name": "the phonons' Boltzmann equation with three-phonon, four-phonon and isotope scattering, and wave-like tunnelling between branches, on forces from r²SCAN", "program": "The DFT code, phono3py 4.13 and FourPhonon 1.3, with our own scripts for the force constants", "known_error": "In our test of r²SCAN near 300 K on 44 crystals that are bonded in three dimensions, it lay typically 13% above single crystals' measured values and 50% above polycrystals', and one in ten was off by a factor of 2."}, "notes": ["The crystal is taken as perfectly ordered, and any mixing of its elements on one kind of site, as in a solid solution, would usually lower the conductivity, and greatly if their masses differ widely.", "The conductivity is a mean over directions, for the perfect lattice as it is at 0 K, whether or not that survives to this temperature.", "The force constants were fitted to the forces in 44 randomly displaced supercells, with Born charges found by perturbation theory with r²SCAN.", "The strongest bonds set the cubic forces' share, which says little of a loosely held atom.", "The carriers' medians are weighted by the heat that each mode carries, and that of the free path needn't be the product of the other two. These medians follow whichever modes still carry the heat, so more scattering can raise them.", "Branches are counted from the lowest at each wavevector.", "The phonons' mesh has 729 wavevectors, and a listed mode's share of the heat is that of all its equivalent wavevectors together. The modes nearest Γ also stand for the longer waves that the mesh misses, so their shares, and those of the lowest frequencies, depend on the mesh.", "Tunnelling between branches is in the conductivity, and is left out of the shares of the heat and of the medians.", "Wavevectors q are in the reciprocal axes of the conventional cell.", "The remaining notes are on the crystal's structure and ground state.", "The gap in r²SCAN is typically 20 to 30% too narrow, by our tests."], "structure": {"origin_choice": 2, "cell": {"a": 11.141}, "sites": [["Y", "16c", 0, 0, 0], ["Mg", "8b", 0.375, 0.375, 0.375], ["S", "32e", 0.2456, 0.2456, 0.2456]], "relaxed_in": "r²SCAN", "starting_structure": "a calculated one from the Materials Project"}, "values": {"conductivity_W_per_m_K": 4.0, "isotopically_pure_conductivity_W_per_m_K": 4.0, "conductivity_in_100_nm_grains_W_per_m_K": 2.6, "frequency_below_which_heat_is_carried_in_100_nm_grains_cm-1": {"50%": 59, "90%": 159}, "percent_of_heat_by_the_lowest_three_branches_in_100_nm_grains": 62, "lattice_thermal_diffusivity_mm2_per_s": 2.4, "isochoric_heat_capacity_MJ_per_m3_K": 1.64, "heat_carriers": {"median_free_path_nm": 43, "median_speed_km_per_s": 2.7, "median_lifetime_ps": 16, "percent_of_heat_capacity_that_carries_half_the_heat": 0.84}, "frequency_below_which_heat_is_carried_cm-1": {"50%": 45, "90%": 113}, "percent_of_heat_by_frequency_cm-1": {"0 to 20": 7, "20 to 40": 35, "40 to 60": 25, "60 to 80": 11, "80 to 100": 8, "100 to 120": 5, "120 to 140": 1, "140 to 160": 1, "160 to 180": 1, "180 to 200": 1, "over 200": 4}, "percent_of_heat_by_branch": {"1": 24, "2": 30, "3": 20, "4": 3, "5": 2, "6": 9, "7 to 42": 13}, "modes_that_carry_the_most_heat": [{"branch": 3, "at": "q = (1/9, 1/9, 1/9)", "equivalent_wavevectors": 8, "frequency_cm-1": 34, "speed_km_per_s": 5.8, "lifetime_ps": 39, "percent_of_heat": 8.5}, {"branch": 3, "at": "q = (2/9, 0, 0)", "equivalent_wavevectors": 6, "frequency_cm-1": 36, "speed_km_per_s": 5.3, "lifetime_ps": 31, "percent_of_heat": 3.9}, {"branch": 2, "at": "q = (1/9, 1/9, 1/9)", "equivalent_wavevectors": 8, "frequency_cm-1": 16, "speed_km_per_s": 2.7, "lifetime_ps": 78, "percent_of_heat": 3.6}, {"branch": 1, "at": "q = (1/9, 1/9, 1/9)", "equivalent_wavevectors": 8, "frequency_cm-1": 16, "speed_km_per_s": 2.7, "lifetime_ps": 78, "percent_of_heat": 3.6}, {"branch": 2, "at": "q = (2/9, 0, 0)", "equivalent_wavevectors": 6, "frequency_cm-1": 21, "speed_km_per_s": 3.1, "lifetime_ps": 84, "percent_of_heat": 3.6}, {"branch": 1, "at": "q = (2/9, 0, 0)", "equivalent_wavevectors": 6, "frequency_cm-1": 21, "speed_km_per_s": 3.1, "lifetime_ps": 84, "percent_of_heat": 3.6}, {"branch": 1, "at": "q = (1/3, 1/9, 1/9)", "equivalent_wavevectors": 24, "frequency_cm-1": 32, "speed_km_per_s": 3.0, "lifetime_ps": 28, "percent_of_heat": 3.5}, {"branch": 3, "at": "q = (2/9, 2/9, 0)", "equivalent_wavevectors": 12, "frequency_cm-1": 53, "speed_km_per_s": 5.1, "lifetime_ps": 16, "percent_of_heat": 3.2}], "heat_capacity_weighted_anharmonic_linewidth_percent_of_frequency": 2.5, "cubic_forces_at_classical_thermal_displacements_percent_of_harmonic": 27, "four_phonon_percent_of_heat_carrying_phonons_scattering": 13, "tunnelling_percent_of_conductivity": 8}, "ground_state": {"method": "r²SCAN", "program": "dft", "energy_above_hull_meV_per_atom": 11, "magnetic_order": "none"}, "notes_on_the_results": {"notes": ["The conductivity would be 15% higher without four-phonon scattering, and unchanged in the relaxation-time approximation.", "Our own correction for the longest sound waves, which phono3py's mesh samples poorly, gives 12% of the conductivity.", "The grains' walls are taken to scatter every phonon. The conductivity in grains includes 0.30 W/(m K) of tunnelling, which was calculated again with the walls' scattering added to the modes' widths.", "Tunnelling isn't calculated again for the mean values without four-phonon scattering and with one isotope of each element, but is held at 0.31 W/(m K).", "By the fitted force constants, the lowest optical mode at Γ is 62 cm⁻¹, with 76% of its kinetic energy on Y and 24% on S; and the lowest mode of the waves that double the cell, at L, is 52 cm⁻¹, moving the atoms mostly across the wavevector, with 63% of its kinetic energy on Y and 34% on S. A mode can be low because its atoms are heavy, so these shares needn't show which atom is held most loosely.", "A separate calculation of its harmonic spectrum, by frozen waves, found no imaginary mode at its own wavevectors."]}, "run_times": {"this_property": ["Drawing of randomly displaced supercells: 1 s on 4 vCPUs (Intel Xeon).", "r²SCAN single point, 48 runs: from 7 s (42 atoms, 9 k-points) to 25 s (70 atoms, 12 k-points) on 16 vCPUs (AMD EPYC), summing to 12 min.", "r²SCAN DFPT permittivity and Born charges with their ground state (14 atoms, 4×4×4 k-mesh, further k-points of its own for the field's response): 12 s on 16 vCPUs (AMD EPYC).", "phono3py and FourPhonon, phonon Boltzmann transport with three-phonon scattering and randomly sampled four-phonon processes, after a fit of force constants to given forces (14 atoms, 729 three-phonon q-points): 94 s on 16 vCPUs (AMD EPYC).", "Together these used 3.6 vCPU-hours."]}}